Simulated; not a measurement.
{"formula": "Ag3Au4Ga2", "space_group": "C2/m", "property": "plasma frequency and Fermi velocity", "method": {"name": "r²SCAN", "program": "The DFT code and BoltzTraP2 26.3.1", "known_error": "In our tests on 28 metals, its plasma frequencies missed the measured ones by 13% in the median and were mostly too high, most of all in the magnets Fe and FeSn, at 1.7 and 2.6 times the measured."}, "notes": ["BoltzTraP2 interpolated the bands from 946 irreducible k-points. The sums over the Fermi surface are at 300 K, without spin–orbit coupling. The plasma frequency is Drude's, unscreened. All electrons are taken to have one mean free path λ, which isn't calculated. Correlations that make electrons heavier are left out."], "values": {"plasma_frequency_eV": 7.05, "rms_fermi_velocity_1e5_m_per_s": 11.4, "resistivity_times_mean_free_path_1e-16_ohm_m2": 11.7, "lowest_plasma_frequency_eV": 6.39, "highest_plasma_frequency_eV": 7.57, "resistivity_times_mean_free_path_along_best_axis_1e-16_ohm_m2": 9.9, "resistivity_times_mean_free_path_along_worst_axis_1e-16_ohm_m2": 14.4}, "structure": {"cell": {"a": 9.749, "b": 4.587, "c": 8.505, "beta": 125.65}, "sites": [["Ag", "2a", 0, 0, 0], ["Ag", "4i", 0.0086, 0, 0.6709], ["Au", "4i", 0.323, 0, 0.3911], ["Au", "4i", 0.3506, 0, 0.061], ["Ga", "4i", 0.3262, 0, 0.7206]], "relaxed_in": "r²SCAN", "starting_structure": "a calculated one from the Alexandria database"}, "ground_state": {"method": "r²SCAN", "program": "dft", "energy_above_hull_meV_per_atom": 15, "magnetic_order": "none"}, "notes_on_the_results": {"notes": ["The plasma frequency is 7.57 eV along b, 7.15 at 16° from the normal to the bc plane and 6.39 at 16° from c, with a root mean square of 7.05. On their own k-mesh, these sums have 0.25 states per eV and atom at the Fermi level.", "The resistivity times λ is 9.90 × 10⁻¹⁶ Ω m² along b, 11.5 at 13° from the normal to the bc plane and 14.4 at 13° from c, with a harmonic mean of 11.7."]}, "run_times": {"this_property": ["r²SCAN single point with band energies, 5 runs (9 atoms, 324 k-points): from 12 s (bands at 143 k-points) to 23 s (bands at 946 k-points) on 16 vCPUs (AMD EPYC), summing to 90 s.", "BoltzTraP2, band interpolation and Boltzmann transport, 3 runs (9 atoms, 5 bands): from 9 s (375 irreducible k-points) to 15 s (946 irreducible k-points) on 4 vCPUs (AMD EPYC), summing to 35 s.", "Together these used 26 vCPU-minutes."]}}